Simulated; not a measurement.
{"formula": "C14H9F3N4O", "space_group": "P-1", "property": "Bader charges", "method": {"name": "r²SCAN+rVV10, with Bader's analysis of the density", "program": "our DFT code", "known_error": "In our tests on over 100 crystals, our DFT code's and VASP's mean charges of an element differed by 0.01 e in the median, and by about 0.3 e at most, in perchlorates, where our DFT code's match a calculation with all the electrons."}, "notes": ["Sites are numbered by element in the order of the structure's list, and are given only where an element's atoms differ by 0.05 e or more.", "A Bader charge is not an oxidation state: in a salt it's usually smaller, and in an alloy it also counts how the atoms share the space.", "Our own script averages the atoms' charges, and gives any maximum of the density on a bond between two like atoms of a non-metal or metalloid to those atoms.", "The remaining notes are on the crystal's structure and ground state.", "In a crystal of molecules, the gap in r²SCAN+rVV10 was typically 35 to 45% narrower than by G₀W₀ in our tests."], "values": {"mean_charges_e": {"C": 0.37, "H": 0.13, "O": -1.25, "N": -0.78, "F": -0.68}, "charges_of_unlike_sites_e": {"C1": -0.03, "C2": -0.02, "C3": 0.0, "C4": -0.04, "C5": -0.01, "C6": 0.01, "C7": -0.03, "C8": -0.03, "C9": 0.55, "C10": 1.4, "C11": 1.06, "C12": 0.01, "C13": 0.41, "C14": 1.89, "H1": 0.15, "H2": 0.13, "H3": 0.05, "H4": 0.07, "H5": 0.04, "H6": 0.05, "H7": 0.06, "H8": 0.1, "H9": 0.54, "N1": -0.68, "N2": -0.89, "N3": -0.82, "N4": -0.72}, "mean_basin_volumes_Å3": {"C": 9.4, "H": 6.0, "O": 17.7, "N": 13.0, "F": 14.7}}, "structure": {"cell": {"a": 7.601, "b": 7.88, "c": 10.44, "alpha": 86.35, "beta": 76.98, "gamma": 86.1}, "sites": [["C", "2i", 0.0543, 0.2213, 0.418], ["C", "2i", 0.0675, 0.4946, 0.7163], ["C", "2i", 0.1041, 0.5014, 0.3123], ["C", "2i", 0.1166, 0.7729, 0.6096], ["C", "2i", 0.1166, 0.2711, 0.0414], ["C", "2i", 0.1233, 0.1142, 0.1022], ["C", "2i", 0.1642, 0.3572, 0.3788], ["C", "2i", 0.1766, 0.6311, 0.6776], ["C", "2i", 0.218, 0.6466, 0.278], ["C", "2i", 0.2733, 0.371, 0.0142], ["C", "2i", 0.2878, 0.0543, 0.136], ["C", "2i", 0.3802, 0.6699, 0.3177], ["C", "2i", 0.4285, 0.8302, 0.27], ["C", "2i", 0.4217, 0.0786, 0.6995], ["H", "2i", -0.0062, 0.3267, 0.0158], ["H", "2i", 0.008, 0.036, 0.1273], ["H", "2i", 0.1026, 0.1114, 0.4707], ["H", "2i", 0.1139, 0.3839, 0.769], ["H", "2i", 0.2028, 0.8786, 0.5787], ["H", "2i", 0.2972, 0.3507, 0.4008], ["H", "2i", 0.3068, 0.6287, 0.704], ["H", "2i", 0.4493, 0.5863, 0.3782], ["H", "2i", 0.4617, 0.6389, 0.9606], ["O", "2i", 0.281, 0.5179, 0.962], ["N", "2i", 0.1715, 0.7839, 0.2089], ["N", "2i", 0.2999, 0.8954, 0.2042], ["N", "2i", 0.4228, 0.2927, 0.0509], ["N", "2i", 0.4334, 0.1392, 0.1103], ["F", "2i", 0.2842, 0.0492, 0.8026], ["F", "2i", 0.3499, 0.1746, 0.6102], ["F", "2i", 0.4798, 0.9284, 0.6453]], "relaxed_in": "r²SCAN+rVV10", "starting_structure": "a measured one from the Crystallography Open Database"}, "ground_state": {"method": "r²SCAN+rVV10", "program": "our DFT code", "energy_above_hull_meV_per_atom": 329, "magnetic_order": "none"}, "notes_on_the_results": {"notes": ["The remaining notes are on the crystal's structure and ground state.", "Its volume ends 8% smaller and its cell's c ends 7% shorter than in the measured structure from which it began. The calculation leaves out thermal and zero-point expansion."]}, "run_times": {"this_property": ["Our DFT code, r²SCAN+rVV10 single point with Bader charges (62 atoms, 72 k-points): 29 s on 16 vCPUs (AMD EPYC)."]}}